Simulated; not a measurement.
{"formula": "LaBiO3", "space_group": "R3c", "property": "elastic stiffness", "method": {"name": "r²SCAN, from the stresses under strains of about 1% with the atoms relaxed, at 0 K", "program": "dft", "known_error": "In our tests of r²SCAN on semiconductors and insulators without moments, the bulk modulus was typically 6% from the measured one (167 crystals), and the shear modulus 4%, mostly too high (57)."}, "notes": ["The constants are the independent ones, in Voigt's notation, with x along a and y in the plane of a and b.", "The first three moduli are a polycrystal's, as Hill's means of Reuss's and Voigt's bounds, and they give the sound speeds and the Debye temperature. The hydrostatic bulk modulus is a single crystal's, in the limit of zero pressure. The minimum conductivity is Cahill's estimate of what vibrations alone would carry in the same solid fully disordered, at high temperature, and isn't the crystal's.", "An elastically stable crystal can still have unstable vibrations.", "The values leave out spin–orbit coupling.", "The remaining notes are on the crystal's structure and ground state.", "With spin–orbit coupling a gap in r²SCAN is usually too narrow, so it needn't be nearer the real one than the gap without."], "values": {"bulk_modulus_GPa": 45.4, "shear_modulus_GPa": 18.3, "young_modulus_GPa": 48.5, "poisson_ratio": 0.32, "elastically_stable": true, "elastic_constants_GPa": {"C11": 100, "C12": 69.0, "C13": 19.4, "C33": 48.0, "C44": 18.9, "C14": 5.5}, "density_g_per_cm3": 7.68, "hydrostatic_bulk_modulus_GPa": 39.3, "bulk_modulus_bounds_GPa": [39.3, 51.6], "shear_modulus_bounds_GPa": [16.6, 20.1], "universal_anisotropy_index": 1.4, "bulk_over_shear_modulus": 2.48, "young_moduli_along_x_y_z_GPa": [47.7, 47.7, 43.6], "linear_compressibilities_along_x_y_z_per_TPa": [3.88, 3.88, 17.7], "longitudinal_sound_speed_km_per_s": 3.02, "transverse_sound_speed_km_per_s": 1.55, "mean_sound_speed_km_per_s": 1.73, "debye_temperature_K": 200, "minimum_lattice_thermal_conductivity_W_per_m_K": 0.51}, "structure": {"cell": {"a": 6.343, "c": 14.748}, "sites": [["La", "6a", 0, 0, 0], ["Bi", "6a", 0, 0, 0.2247], ["O", "18b", 0.0137, 0.27, 0.1279]], "relaxed_in": "r²SCAN", "starting_structure": "a calculated one from the Materials Project"}, "ground_state": {"method": "r²SCAN", "program": "dft", "energy_above_hull_meV_per_atom": 83, "magnetic_order": "none"}, "notes_on_the_results": {"notes": ["The remaining notes are on the crystal's structure and ground state.", "Without spin–orbit coupling, a wide gap in r²SCAN of an oxide of Bi is typically within about 10% of the measured edge of absorption."]}, "run_times": {"this_property": ["r²SCAN relaxation in a fixed cell for the elastic constants, 5 runs (10 atoms, 5×5×5 k-mesh): from 8 s (1 step) to 70 s (6 steps) on 4 vCPUs, summing to 3.2 min."]}}